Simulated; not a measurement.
{"formula": "KGaSnSe4", "space_group": "I222", "property": "relaxed structure and ground state", "method": {"name": "r²SCAN", "program": "ABINIT 10.8.3", "in_general": "The crystal is relaxed with density functional theory in ABINIT, a plane-wave PAW code, using r²SCAN, a meta-GGA functional, with spin. DFT starts from a learned potential's guess (PET-MAD or PET-OMat) where that lies near the starting structure, and from the starting structure too where the guess goes far. A few collinear magnetic orders are tried wherever a moment survives, and the relaxation keeps the starting symmetry unless such an order lowers it. All this is at 0 K, for perfectly ordered crystals, without zero-point energy, spin–orbit coupling, a Hubbard U or long-range dispersion forces. ABINIT's PAW files are the JTH set, which was made with PBE.", "caveats": ["The real crystal is tetragonal, of the TlSe type, with Ga and Sn mixed on one site and half its K sites empty. This is an ordered model of it, in I222."]}, "structure": {"cell": {"a": 6.465, "b": 8.318, "c": 8.302}, "sites": [["K", "2a", 0, 0, 0], ["Ga", "2c", 0, 0, 0.5], ["Sn", "2d", 0, 0.5, 0], ["Se", "8k", 0.237, 0.163, 0.6585]], "relaxed_in": "r²SCAN", "starting_structure": "a guess, made by ordering the partly filled sites of an entry of the Crystallography Open Database", "before_relaxation": {"space_group": "I222", "cell": {"a": 6.403, "b": 8.186, "c": 8.186}, "sites": [["K", "2a", 0, 0, 0], ["Ga", "2c", 0, 0, 0.5], ["Sn", "2d", 0, 0.5, 0], ["Se", "8k", 0.235, 0.1625, 0.6625]]}}, "values": {"volume_Å3_per_atom": 31.89, "density_g_per_cm3": 4.04, "formation_energy_eV_per_atom": -0.841, "band_gap_eV": 2.08, "least_direct_gap_eV": 2.08, "magnetic_order": "none"}, "notes_on_the_results": {"notes": ["Relaxed KGaSnSe₄: space group I222, 7 atoms in the primitive cell, 31.89 Å³ per atom, 4.04 g/cm³", "Neighbours: K has 8 Se (4 at 3.50 and 4 at 3.53 Å). Ga has 4 Se at 2.43 Å [GaSe₄ tetrahedron, angles 102 to 115°]. Sn has 4 Se at 2.54 Å [SnSe₄ tetrahedron, angles 96 to 118°]. Se has 1 Ga at 2.43 Å, 1 Sn at 2.54 Å (Ga–Se–Sn 81°) and 2 K at 3.50 and 3.53 Å. The shortest Ga–Sn distance is 3.23 Å.", "Formation energy: −0.841 eV per atom, from bcc K (space group Im-3m), α-Ga (space group Cmce), grey Sn (space group Fd-3m) and trigonal Se (space group P3_121).", "Magnetism: no moments survive from a start with parallel spins.", "Band gap (r²SCAN): 2.08 eV, direct, at the zone-boundary point k = (0, 1, 0). Here k is in the reciprocal axes of the conventional cell."]}, "run_times": {"this_calculation": ["The learned potential PET-MAD, first guess at the structure, which DFT may not use (7 atoms): 12 s on 4 vCPUs (AMD EPYC).", "ABINIT, r²SCAN single point, 2 runs (7 atoms): 95 s (3×3×3 k-mesh, spin-polarised, light settings) and 95 s (96 k-points) on 16 vCPUs (Intel Xeon).", "The learned potential PET-OMat, finite-difference Hessian to precondition DFT's relaxation (7 atoms): 11 s on 4 vCPUs (AMD EPYC).", "ABINIT, r²SCAN relaxation (7 atoms, 3×3×3 k-mesh, 3 steps): 2.8 min on 16 vCPUs (Intel Xeon).", "ABINIT, r²SCAN single point with band energies (7 atoms, 45 k-points, bands at 61 k-points): 2.2 min on 16 vCPUs (Intel Xeon).", "Together these used 2.2 vCPU-hours."]}}